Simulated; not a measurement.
{"formula": "AgNbO3", "space_group": "Pbcm", "property": "a calculation that gave no result", "of": "the gap in a hybrid that is tuned to an exact condition in this crystal", "method": {"name": "an optimally tuned hybrid, starting from the crystal as relaxed in r²SCAN", "program": "Our DFT code; Quantum ESPRESSO 7.5 and the patched development version 8.0dev_s227 for the tuning; Wannier90 4.0.3", "in_general": "It is a PBE-based variant of Wing et al.'s hybrid (arXiv:2012.03278). Exact exchange has a share 1/ε∞ at long range. At short range it is tuned until removing an electron from a valence Wannier function costs its level's depth. Elements beyond Ni bring spin–orbit coupling. On 16 simple solids' measured cells, ours missed measured gaps by 0.13 eV on average, 0.4 at worst, allowing for omitted zero-point motion. Quantum ESPRESSO gives the energies, Wannier90 the function, pydefect the images' term and our DFT code the bands. Our own scripts find the share and the function's level and spread, and take spin–orbit coupling and off-mesh edges from a simpler hybrid."}, "notes": ["Its times may leave out other runs that it had begun."], "structure": {"cell": {"a": 5.575, "b": 5.639, "c": 15.579}, "sites": [["Ag", "4c", 0.2414, 0.25, 0], ["Ag", "4d", 0.2377, 0.2201, 0.25], ["Nb", "8e", 0.2565, 0.7182, 0.125], ["O", "4c", 0.8088, 0.25, 0], ["O", "4d", 0.3052, 0.7714, 0.25], ["O", "8e", 0.0415, 0.034, 0.6398], ["O", "8e", 0.461, 0.0413, 0.1102]], "relaxed_in": "r²SCAN", "starting_structure": "a measured one from the Crystallography Open Database"}, "notes_on_the_results": {"notes": ["The electrons did not reach self-consistency in the tuning's supercell."]}, "run_times": {"this_calculation": ["Our DFT code, r²SCAN DFPT permittivity and Born charges with their ground state (40 atoms, 32 k-points, further k-points of its own for the field's response): 1.7 min on 16 vCPUs (Intel Xeon)."]}}